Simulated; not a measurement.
{"formula": "KTl2MoF6", "space_group": "Fm-3m", "property": "lattice thermal conductivity", "of": {"temperature_K": 300}, "method": {"name": "harmonic phonons by finite displacements in r²SCAN+U", "program": "Our DFT code for the forces and phonopy 4.13 for the interpolation, with our own scripts for the force constants and sums", "known_error": "In our tests of r²SCAN, 11 of 136 crystals with a measured structure had an imaginary mode, and in 7 crystals whose lowest mode was at 20i to 73i cm⁻¹, VASP's lay within 9 cm⁻¹ of it."}, "notes": ["The vibrations are calculated without spin–orbit coupling, which can shift them with such heavy atoms.", "The remaining notes are on the crystal's structure and ground state.", "The gap in r²SCAN+U may be too narrow, but a U on Mo or W can also open a gap in a crystal that is really a metal.", "r²SCAN+U can choose the wrong magnetic order, or give one to a crystal that really has none."], "caution": "Some of these results are doubtful; see the notes after them.", "structure": {"cell": {"a": 9.056}, "sites": [["K", "4a", 0, 0, 0], ["Tl", "8c", 0.25, 0.25, 0.25], ["Mo", "4b", 0.5, 0.5, 0.5], ["F", "24e", 0.2731, 0, 0]], "relaxed_in": "r²SCAN+U (U = 2.7 eV on Mo)", "starting_structure": "a measured one from the Crystallography Open Database"}, "values": {"conductivity_W_per_m_K": null}, "ground_state": {"method": "r²SCAN+U", "program": "our DFT code", "energy_above_hull_meV_per_atom": 14, "magnetic_order": "ferromagnetic", "kind_of_order_is_decided_in_this_method": false}, "notes_on_the_results": {"notes": ["No conductivity was calculated, since the Boltzmann equation needs every phonon to be real.", "There are imaginary modes at 3 of the 3 wavevectors that were calculated. The lowest calculated mode is 94i cm⁻¹ at Γ. It has 100% of its kinetic energy on F. F moves furthest. So the crystal would distort at 0 K, unless zero-point motion prevents it. Heat can make such a structure stable, which harmonic phonons can't show.", "The remaining notes are on the crystal's structure and ground state.", "The magnetic order is undecided, since the lowest states are too close to rank with confidence."]}, "run_times": {"this_property": ["Our DFT code, r²SCAN+U single point (10 atoms, 128 k-points, spin-polarised): 13 s on 4 vCPUs (AMD EPYC).", "Our DFT code, r²SCAN+U single point, 12 runs (spin-polarised): from 14 s (10 atoms, 128 k-points) to 30 s (20 atoms, 64 k-points) on 16 vCPUs (AMD EPYC), summing to 4.7 min.", "Our DFT code, PBEsol+U single point, 2 runs (10 atoms, spin-polarised): 7 s (4×4×4 k-mesh) and 10 s (6×6×6 k-mesh) on 4 vCPUs (AMD EPYC).", "Our DFT code, PBEsol+U relaxation (10 atoms, 4×4×4 k-mesh, spin-polarised, 4 steps): 11 s on 4 vCPUs (AMD EPYC).", "Our DFT code, PBEsol+U single point with band energies, 3 runs (10 atoms, 6×6×6 k-mesh, spin-polarised): from 10 s (bands at 13 k-points) to 17 s (bands at 32 k-points) on 4 vCPUs (AMD EPYC), summing to 38 s.", "Our DFT code, PBEsol+U DFPT permittivity and Born charges with their ground state (10 atoms, 5×5×5 k-mesh, further k-points of its own for the field's response, spin-polarised): 16 s on 16 vCPUs (AMD EPYC).", "phonopy, phonon spectrum and thermal properties from given force constants (10 atoms): 3 s on 4 vCPUs (AMD EPYC).", "phonopy, phonon density of states from given force constants (10 atoms): 3 s on 4 vCPUs (AMD EPYC).", "Together these used 86 vCPU-minutes."]}}